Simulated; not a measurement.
{"formula": "Mn5Co6Ge", "space_group": "Immm", "property": "magnetocrystalline anisotropy and orbital moments", "method": {"name": "r²SCAN with spin–orbit coupling, in the projected form, by second variation, summed by tetrahedra, without the spins' canting", "program": "dft", "known_error": "On 20 ferromagnetic metals in our tests, given their measured structures and orders, it had the measured easy direction for 16 and the anisotropy constant within a factor of two for 10, but another order can reverse its sign. r²SCAN has no unique form for spins that can tilt. On 60 random magnets with small cells, in the DFT code but with smearing, older PAW data and coarser k-meshes, the spin–orbit part in its multicollinear form, which we trust less, differed from the projected form's by a median of 21%, and had the other sign for 6."}, "notes": ["These values belong to the calculated collinear order, which may well not be the real one, and another order would have others.", "The anisotropy field is 2K/M, the magnetic hardness is √(K/μ₀M²), and the bound on the energy product is for a coercivity as large as that field.", "The anisotropy is for 0 K, and includes the dipolar energy. We haven't tested the orbital moments against measurements.", "An element's sites are numbered as they come in the structure.", "The remaining notes are on the crystal's structure and ground state.", "r²SCAN puts the magnetic metals Cr, Fe and Co too low in energy beside many of their compounds, so one that has been made can seem unstable, most of all where that element is among its competing phases.", "r²SCAN can give a metal moments that are too large, or that the real one lacks, and can choose the wrong order.", "r²SCAN's large moments on Mn made several metals' volumes over 5% too large in our tests."], "structure": {"cell": {"a": 4.013, "b": 5.69, "c": 12.062}, "sites": [["Mn", "2a", 0, 0, 0], ["Mn", "4i", 0, 0, 0.3332], ["Mn", "4j", 0.5, 0, 0.1667], ["Co", "4h", 0, 0.251, 0.5], ["Co", "8l", 0, 0.2497, 0.1672], ["Ge", "2d", 0.5, 0, 0.5]], "relaxed_in": "r²SCAN", "starting_structure": "a calculated one from the Alexandria database"}, "values": {"anisotropy_constant_MJ_per_m3": 0.1, "anisotropy_energy_meV_per_magnetic_atom": 0.0082, "easy_axis": "c", "hard_axis": "a", "direction_is_clear_of_the_k_point_error": true, "anisotropy_field_T": 0.15, "magnetic_hardness_parameter": 0.2, "bound_on_the_energy_product_kJ_per_m3": 192, "spin_magnetisation_T": 1.78, "orbital_moments_μB": {"spins along c": {"Mn1": 0.014, "Mn2": 0.014, "Mn3": 0.014, "Co1": 0.017, "Co2": 0.027}, "spins along b": {"Mn1": 0.014, "Mn2": 0.014, "Mn3": 0.014, "Co1": 0.019, "Co2": 0.027}}}, "ground_state": {"method": "r²SCAN", "program": "dft", "energy_above_hull_meV_per_atom": 46, "magnetic_order": "ferromagnetic"}, "notes_on_the_results": {"notes": ["Spin–orbit coupling is added to the collinear state by second variation. In r²SCAN the spin moments within atomic spheres are Mn1 3.09, Mn2 3.02, Mn3 3.08, Co1 0.96, Co2 1.16, Ge −0.08 μB. The magnetic atoms are taken to be those of Mn1, Mn2, Mn3, Co1 and Co2.", "The easiest direction is c. Spins along b cost 0.0082 meV per magnetic atom more, and along a, the hardest, 0.0095. The barrier between the first two is K = 0.105 MJ/m³, to within about 0.012 from the k-points and how they are summed.", "In meV per magnetic atom, the energy along b less that along c is made of +0.0072 from spin–orbit coupling in second variation with smearing, +0.0019 from removing the smearing and −0.0009 from the dipolar fields between the atoms (without a sample's shape). Half the change in each element's spin–orbit energy is Mn −0.0044, Co +0.0127, Ge −0.0012. That splits what two elements cause together equally between them, and would add up to the first part if second order were exact.", "Orbital moments are means over a site's atoms, projected on orthogonalised (Löwdin) atomic orbitals, in second variation, and positive where parallel to the atom's spin.", "The dipolar part is summed over the spin density of the run without spin–orbit coupling. It leaves out each atom's field on itself, taking an atom to be all the points that lie nearest to it.", "In its projected form, r²SCAN sees the spin density only along the direction that is being tested, so a tilt of the spins away from that direction has no exchange field. Symmetry lets the spins cant when they lie along some of these directions. The projected form leaves out the energy of that canting, which can exceed the whole anisotropy, and reverse its sign.", "The finest k-mesh has 1,944 points. The directions' energies are summed on it by tetrahedra, which have no smearing but converge more slowly with the k-mesh. The density, the spin and orbital moments and the elements' shares have a Gaussian smearing of 0.1 eV. The PAW data and the cutoff, of 561 eV, are the defaults of the DFT code."]}, "run_times": {"this_property": ["r²SCAN single point (12 atoms, 243 k-points, spin-polarised): 38 s on 4 vCPUs (Intel Xeon).", "NumPy and SciPy, dipolar sum over the spin density: 8 s on 4 vCPUs (Intel Xeon).", "r²SCAN single point with force-theorem magnetic anisotropy, continued from the converged state (12 atoms, 243 k-points, 1,944-point k-mesh for the non-self-consistent bands, spin-polarised): 7.0 min on 4 vCPUs (Intel Xeon).", "Together these used 31 vCPU-minutes."]}}